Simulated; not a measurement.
{"formula": "Y8GaGe3Se4", "space_group": "R-3m", "property": "relaxed structure and formation energy", "method": {"name": "r²SCAN+rVV10", "program": "dft"}, "notes": ["A learned potential took the relaxation's first steps, and DFT finished it. No distortion of lower symmetry was looked for, except any that an order of spins or orbitals brings, so the crystal may be unstable against one.", "The hull is built from a list of measured and predicted phases of these elements, in the same method. Most of those were relaxed by a learned potential and then loosely by DFT, which in a few left the potential's cell as it was.", "In our tests the cohesive energies of 22 transition metals missed by 0.4 eV per atom on average, and a compound carries its elements' errors in proportion.", "The states at the Fermi level are averaged over about 0.1 eV.", "A label such as Y1 counts that element's sites, in the structure's order.", "Our list of phases has no other structure of this formula, so none was compared."], "values": {"formation_energy_eV_per_atom": -1.557, "energy_above_hull_meV_per_atom": 62, "cohesive_energy_eV_per_atom": 5.36, "band_gap_eV": 0.0, "states_at_fermi_level_per_eV_per_atom": 0.45, "unenhanced_sommerfeld_coefficient_mJ_per_K2_per_mol_of_atoms": 1.07, "density_g_per_cm3": 5.52, "volume_Å3_per_atom": 24.74, "magnetic_order": "none", "dimensions_of_bonding": 3, "is_polar": false, "nearest_neighbours_Å": {"Y–Ge": 2.85, "Y–Ga": 2.89, "Y–Se": 2.94}, "neighbours": {"Y1": "3 Ge at 2.85 Å and 3 Se at 2.98 Å", "Y2": "2 Ge at 2.87 Å, 1 Ga at 2.89 Å and 3 Se (1 at 2.94 and 2 at 2.95 Å)", "Ga": "6 Y at 2.89 Å [octahedron]", "Ge": "6 Y (2 at 2.85 and 4 at 2.87 Å) [octahedron]", "Se1": "6 Y at 2.94 Å [SeY₆ octahedron]", "Se2": "6 Y (4 at 2.95 and 2 at 2.98 Å) [SeY₆ octahedron]"}, "lowest_mixture_of_other_formulas": [{"formula": "Y2GeSe", "space_group": "I4_1/amd", "share_of_atoms": 0.5, "formation_energy_eV_per_atom": -1.663, "structure_is_by_analogy": true}, {"formula": "Y3GeSe2", "space_group": "Immm", "share_of_atoms": 0.375, "formation_energy_eV_per_atom": -1.843, "structure_is_from": "OQMD"}, {"formula": "YGa", "space_group": "Cmcm", "share_of_atoms": 0.125, "formation_energy_eV_per_atom": -0.773, "structure_is_from": "the Materials Project"}], "energy_above_that_mixture_meV_per_atom": 62}, "structure": {"cell": {"a": 8.169, "c": 20.545}, "sites": [["Y", "6c", 0, 0, 0.2551], ["Y", "18h", 0.1656, 0.8344, 0.5861], ["Ga", "3a", 0, 0, 0], ["Ge", "9e", 0.5, 0, 0], ["Se", "3b", 0, 0, 0.5], ["Se", "9d", 0.5, 0, 0.5]], "relaxed_in": "r²SCAN+rVV10", "before_relaxation": {"source": "a calculated one from the Alexandria database", "space_group": "R-3m", "cell": {"a": 8.206, "c": 20.679}, "sites": [["Y", "6c", 0, 0, 0.2549], ["Y", "18h", 0.1652, 0.8348, 0.5856], ["Ga", "3a", 0, 0, 0], ["Ge", "9e", 0.5, 0, 0], ["Se", "3b", 0, 0, 0.5], ["Se", "9d", 0.5, 0, 0.5]]}}, "notes_on_the_results": {"notes": ["Through its 3 Se, each Y shares edges with 3 Y, and corners with 9 Y (Y–Se–Y 87 to 180°). That count leaves out Ga and Ge.", "The formation energy is relative to hcp Y (ferromagnetic in r²SCAN+rVV10, unlike the real metal; the moments lower that metal by about 40 meV per Y atom), α-Ga, diamond Ge and trigonal Se.", "No lower state came from starting with parallel spins."], "on_the_method": {"known_error": "On compounds with a large volume per atom in our tests, it missed measured formation enthalpies by 0.06 eV per atom and volumes by 1.7% on average. Its competing phases and elements may have used any of our builds. Put on one zero, their energies agreed within 0.13 meV per atom in nine of ten, but about one magnetic run in fifty ended in another state."}}, "run_times": {"relaxation_and_ground_state": ["The learned potential PET-MAD, first guess at the structure, which DFT may not use (16 atoms): 12 s on 4 vCPUs (Intel Xeon).", "r²SCAN+rVV10 single point, 2 runs (16 atoms): 24 s (108 k-points, light settings) and 30 s (3×3×3 k-mesh, spin-polarised) on 4 vCPUs (Intel Xeon).", "r²SCAN+rVV10 single point, 3 runs (16 atoms): from 13 s (108 k-points, spin-polarised, light settings) to 14 s (8×8×8 k-mesh) on 16 vCPUs, summing to 40 s.", "r²SCAN+rVV10 relaxation (16 atoms, 100 k-points, 4 steps): 27 s on 16 vCPUs (Intel Xeon).", "r²SCAN+rVV10 single point with band energies (16 atoms, 5×5×5 k-mesh, bands at 65 k-points): 26 s on 16 vCPUs (Intel Xeon).", "Together these used 29 vCPU-minutes."]}}